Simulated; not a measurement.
{"formula": "Fe3Cl8", "space_group": "C2/m", "property": "electric field gradients and quadrupole couplings", "method": {"name": "r²SCAN+U+rVV10 (U = 2.5 eV on Fe)", "program": "dft", "known_error": "In our tests on 74 crystals, none a known magnet or with a U, 83 quadrupole couplings lay typically 10% from the measured ones, but small ones can be far off, and in four salts with nearly degenerate d orbitals Fe's Mössbauer splittings were mostly 1.6 to 3 times too large."}, "notes": ["The gradients are for atoms at rest. Vzz is the tensor's principal value of largest size. A coupling is the size of eQVzz/h, for the isotope's tabulated quadrupole moment Q (Stone, IAEA, INDC(NDS)-0833, 2021). A site's number counts its element's sites in the structure's order.", "The gradients are those of the magnetic state, whose order, uneven filling of the orbitals or slight distortion can give a site a gradient or an asymmetry that the structure's symmetry forbids. Where it makes a site's atoms differ, the largest is given. An NQR line leaves out the hyperfine field of that order, which would split it.", "The remaining notes are on the crystal's structure and ground state.", "In our tests on five chlorides and bromides, the gap in r²SCAN with a U was up to 1.5 eV too narrow.", "r²SCAN+U+rVV10 can choose the wrong magnetic order, or give one to a crystal that really has none."], "caution": "The crystal's structure or ground state is in some doubt; see the notes after the results.", "structure": {"cell": {"a": 12.605, "b": 7.394, "c": 5.955, "beta": 86.91}, "sites": [["Fe", "2a", 0, 0, 0], ["Fe", "4i", 0.1728, 0, 0.3756], ["Cl", "4i", 0.1648, 0, 0.7522], ["Cl", "4i", 0.3378, 0, 0.2669], ["Cl", "8j", 0.0824, 0.2319, 0.2367]], "relaxed_in": "r²SCAN+U+rVV10 (U = 2.5 eV on Fe)", "starting_structure": "a calculated one from the Open Quantum Materials Database"}, "values": {"sites": {"Fe1": {"Vzz_1e21_V_per_m2": 19.8, "asymmetry": 0.07}, "Fe2": {"Vzz_1e21_V_per_m2": -4.65, "asymmetry": 0.27}, "Cl1": {"Vzz_1e21_V_per_m2": 11.7, "asymmetry": 0.5, "Vzz_axis": "at 18° to its shortest bond (to Fe)", "isotope": "35Cl", "quadrupole_coupling_size_MHz": 23.1, "highest_NQR_line_MHz": 12.0}, "Cl2": {"Vzz_1e21_V_per_m2": 9.71, "asymmetry": 0.05, "Vzz_axis": "towards a neighbouring Fe", "isotope": "35Cl", "quadrupole_coupling_size_MHz": 19.2, "highest_NQR_line_MHz": 9.6}, "Cl3": {"Vzz_1e21_V_per_m2": -9.07, "asymmetry": 0.65, "Vzz_axis": "at 90° to its shortest bond (to Fe)", "isotope": "35Cl", "quadrupole_coupling_size_MHz": 17.9, "highest_NQR_line_MHz": 9.57}}}, "ground_state": {"method": "r²SCAN+U+rVV10", "program": "dft", "energy_above_hull_meV_per_atom": 53, "magnetic_order": "antiferromagnetic"}, "notes_on_the_results": {"notes": ["By Löwdin's projections, Cl1's p orbital along the axis of Vzz holds 1.74 electrons, and the two across it 1.90 each on average; Cl2's p orbital along the axis of Vzz holds 1.72 electrons, and the two across it 1.88 each on average; Cl3's p orbital along the axis of Vzz holds 1.92 electrons, and the two across it 1.79 each on average. These counts move charge from anions to cations, so they compare only between sites with like neighbours, and to about 0.03 electron. In our tests an imbalance of under 0.2 electron followed the gradient poorly.", "The remaining notes are on the crystal's structure and ground state.", "The electrons with a U may settle in several states, and this is the lowest that a search found in this cell."]}, "run_times": {"this_property": ["r²SCAN+U+rVV10 single point with electric field gradients (22 atoms, 75 k-points, spin-polarised): 30 s on 16 vCPUs (Intel Xeon).", "r²SCAN+U+rVV10 single point (22 atoms, 75 k-points, spin-polarised): 47 s on 16 vCPUs (Intel Xeon).", "Together these used 21 vCPU-minutes."]}}